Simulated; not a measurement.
{"formula": "LaPa3N6", "space_group": "P2_1/m", "property": "effective masses", "method": {"name": "r²SCAN without spin–orbit coupling or phonons, as the bare bands' conductivity masses, averaged over each edge's carriers at 300 K", "program": "The DFT code and BoltzTraP2 26.3.1", "known_error": "We have no test on f bands, whose masses depend strongly on the functional."}, "notes": ["A carrier's mass is the harmonic mean over directions.", "The distance to the next band is the least at one k-point, among the states within 0.1 eV of the edge.", "In reality an actinide's 5f bands are much changed by spin–orbit coupling and by correlation, which are left out, so the figures for any edge that is made of them are only a rough guide.", "Coordinates of k are in the reciprocal axes of the conventional cell.", "The remaining notes are on the crystal's structure and ground state.", "Few compounds of Pa have been made, so a missing competing phase is likelier than usual.", "The gap in r²SCAN is typically 20 to 30% too narrow, by our tests."], "values": {"electron_mass_mₑ": 1.2, "electron_masses_by_direction_mₑ": {"along b": 0.68, "at 3° from a": 1.3, "at 3° from the normal to the ab plane": 5.9}, "electron_density_of_states_mass_mₑ": 1.5, "effective_density_of_conduction_states_at_300_K_per_cm3": 4.4e+19, "conduction_bottom_at": "Γ", "distance_to_the_next_conduction_band_eV": 0.58, "hole_mass_mₑ": 1.3, "hole_masses_by_direction_mₑ": {"along b": 0.72, "at 2° from the normal to the bc plane": 1.8, "at 2° from c": 3.2}, "hole_density_of_states_mass_mₑ": 2.4, "effective_density_of_valence_states_at_300_K_per_cm3": 9.2e+19, "valence_top_at": "near k = (0.01, 0.44, 0.02)", "distance_to_the_next_valence_band_eV": 0.0}, "structure": {"cell": {"a": 9.325, "b": 3.596, "c": 9.418, "beta": 105.4}, "sites": [["La", "2e", 0.0723, 0.25, 0.1861], ["Pa", "2e", 0.17, 0.25, 0.5842], ["Pa", "2e", 0.4719, 0.25, 0.3227], ["Pa", "2e", 0.6819, 0.25, 0.0213], ["N", "2e", 0.1277, 0.25, 0.9385], ["N", "2e", 0.4024, 0.25, 0.5468], ["N", "2e", 0.4509, 0.25, 0.0807], ["N", "2e", 0.6919, 0.25, 0.7792], ["N", "2e", 0.7313, 0.25, 0.2812], ["N", "2e", 0.9283, 0.25, 0.5804]], "relaxed_in": "r²SCAN", "starting_structure": "a calculated one from the Alexandria database"}, "ground_state": {"method": "r²SCAN", "program": "dft", "energy_above_hull_meV_per_atom": 0, "magnetic_order": "none"}, "run_times": {"this_property": ["r²SCAN single point with band energies, 6 runs (20 atoms, 36 k-points): from 12 s (bands at 56 k-points) to 2.2 min (bands at 289 k-points) on 16 vCPUs, summing to 4.7 min.", "r²SCAN single point with band energies (20 atoms, 36 k-points, bands at 1 k-point): 20 s on 4 vCPUs (Intel Xeon).", "BoltzTraP2, band interpolation and Boltzmann transport (20 atoms, 5 bands, 670 irreducible k-points): 28 s on 4 vCPUs (AMD EPYC).", "Together these used 78 vCPU-minutes."]}}